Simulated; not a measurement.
{"material": "amorphous Y₀.₆Ga₀.₄O₁.₅ on Si", "family": "amorphous insulators on silicon, germanium and other cubic channels", "design": {"channel": "Si", "host": "Y", "guest": "Ga", "share": 0.4, "nitrogen": 0}, "what": "one periodic stack of amorphous Y₀.₆Ga₀.₄O₁.₅ and Si(001), with two interfaces", "formula": "Ga19Y29O88Si88", "method": "A stack is periodic, with two abrupt interfaces on Si(001), and has no native oxide, interlayer, hydrogen or fixed charge. The insulator has just enough extra anions to take the electrons of the faces' cut bonds. The insulator was melted and quenched between the faces by the learned potential PET-MAD, with every mass set to 25 u, under restraints that keep the channel whole, its back bonds free of anions, the anions apart and the film unpolarised. Then r²SCAN relaxed it for up to about eight steps at one k-point, with the channel's inner planes held, and lined up the two sides by the potentials at their atoms. The insulator's edges are medians over 6 cells of the glass alone, which PET-MAD quenched and r²SCAN relaxed. They are from PBE0 with 1/ε∞ of exact exchange, in one snapshot of PET-MAD's zero-point and 300 K vibrations. The channel's edges are HSE06's at r²SCAN's lattice, with the valence edge raised as spin–orbit coupling raises r²SCAN's. The code is our DFT code, but for the channel's lattice and spin–orbit shift and the glass's ε∞, which are VASP's.", "check_against_measurements": {"summary": "This method failed its check, against internal photoemission from one group on 12 channels and photoemission from seven groups on silicon. Between channels, a change in the insulator's conduction edge over the channel's valence edge was 0.68 eV off (root mean square), where 0.5 was allowed and predicting no change gives 0.70. A change of insulator was 0.69 eV off for electrons, against 0.64, and 0.87 for holes, against 0.92. Without silica, both were about twice as far off as predicting no change. Against internal photoemission, the conduction edges of insulators other than silica lay 0.5 eV too low on silicon, on average, and 0.5 eV too high on germanium. Barriers for holes were 0.7 eV too high on average, and Al₂O₃'s and HfO₂'s on silicon 0.9 to 2.3 eV too high. Nine of the alloy channels weren't compared, SiGe among them. The channel's gap, which the barrier for electrons subtracts, is unchecked, as are the density, the permittivity and the bonds.", "properties": {}}, "caveats": ["The potential feels no long-range field, and it sets where the ions near the interface end up, and so the interface's dipole. Melting eight pairs again in r²SCAN moved their mean barriers by up to 0.7 eV, and the standard errors leave that out.", "A stack has a gap if r²SCAN gives it over 0.3 eV at its one k-point. The others are averaged in, and the mean is unsound if they are the majority.", "By our own rule, a cell is partly crystallised if its cations' strongest Bragg peak is over half a perfect crystal's. Glassy ones have 0.15 to 0.4 of it, and some lie between.", "The hybrid's gaps of these glasses can miss those of real films by about 2 eV either way. Silica's is 9.9 eV against a measured 8.9 (Afanas'ev and Stesmans, 2000)."], "against_photoemission": "This very pair wasn't compared. In the check's Y₂O₃ on Si, the insulator's conduction edge over the channel's valence edge is 0.13 eV below the median of 2 series of measurements (whose values span 0.4 eV), and the barrier for holes is 0.14 eV below the median of 2 series of measurements (whose values span 0.8 eV). This design may miss by another amount.", "this_stack": {"electron_barrier_ev": 0.633, "hole_barrier_ev": 3.732, "r2scan_gap_at_one_k_point_ev": 0.858}, "mean_of_all_stacks": {"electron_barrier_ev": 1.019, "hole_barrier_ev": 3.346, "percent_with_a_gap": 100.0}, "partly_crystallised": false, "strongest_bragg_peak_of_the_cations": 0.194, "mean_atom_of_the_channel_faces": {"bonds_to_insulator_anions": 2.062, "bonds_to_insulator_cations": 0.0, "bonds_along_the_face": 0.0, "share_with_under_four_bonds": 0.0}, "largest_force_left_ev_angstrom": 0.662, "quench_ps": 14.1, "structure_from_learned_potential": {"lattice_angstrom": [[10.88, 0.0, 0.0], [0.0, 10.88, 0.0], [0.0, 0.0, 31.879]], "sites_fractional": [["Si", 0.9794, 0.9817, 0.427], ["Si", 0.2588, 0.2844, 0.4307], ["Si", 0.0022, 0.5089, 0.4334], ["Si", 0.2207, 0.7093, 0.4418], ["Si", 0.5219, 0.0142, 0.4279], ["Si", 0.7216, 0.2375, 0.4291], ["Si", 0.477, 0.4815, 0.4216], ["Si", 0.7715, 0.7792, 0.4291], ["Si", 0.1147, 0.3778, 0.3861], ["Si", 0.367, 0.126, 0.3901], ["Si", 0.1259, 0.8651, 0.3878], ["Si", 0.3632, 0.6287, 0.3837], ["Si", 0.6194, 0.3705, 0.3823], ["Si", 0.868, 0.1253, 0.3861], ["Si", 0.6272, 0.8767, 0.3839], ["Si", 0.8733, 0.6268, 0.3879], ["Si", 0.9968, 0.2477, 0.3429], ["Si", 0.2466, 0.9972, 0.3446], ["Si", 0.9997, 0.7486, 0.3427], ["Si", 0.2443, 0.4984, 0.3415], ["Si", 0.4932, 0.2431, 0.3419], ["Si", 0.7496, 0.0016, 0.3408], ["Si", 0.498, 0.749, 0.3422], ["Si", 0.7498, 0.5014, 0.343], ["Si", 0.125, 0.125, 0.2986], ["Si", 0.375, 0.375, 0.2986], ["Si", 0.125, 0.625, 0.2986], ["Si", 0.375, 0.875, 0.2986], ["Si", 0.625, 0.125, 0.2986], ["Si", 0.875, 0.375, 0.2986], ["Si", 0.625, 0.625, 0.2986], ["Si", 0.875, 0.875, 0.2986], ["Si", 0.0, 0.0, 0.256], ["Si", 0.25, 0.25, 0.256], ["Si", 0.0, 0.5, 0.256], ["Si", 0.25, 0.75, 0.256], ["Si", 0.5, 0.0, 0.256], ["Si", 0.75, 0.25, 0.256], ["Si", 0.5, 0.5, 0.256], ["Si", 0.75, 0.75, 0.256], ["Si", 0.125, 0.375, 0.2133], ["Si", 0.375, 0.125, 0.2133], ["Si", 0.125, 0.875, 0.2133], ["Si", 0.375, 0.625, 0.2133], ["Si", 0.625, 0.375, 0.2133], ["Si", 0.875, 0.125, 0.2133], ["Si", 0.625, 0.875, 0.2133], ["Si", 0.875, 0.625, 0.2133], ["Si", 0.0, 0.25, 0.1706], ["Si", 0.25, 0.0, 0.1706], ["Si", 0.0, 0.75, 0.1706], ["Si", 0.25, 0.5, 0.1706], ["Si", 0.5, 0.25, 0.1706], ["Si", 0.75, 0.0, 0.1706], ["Si", 0.5, 0.75, 0.1706], ["Si", 0.75, 0.5, 0.1706], ["Si", 0.125, 0.125, 0.128], ["Si", 0.375, 0.375, 0.128], ["Si", 0.125, 0.625, 0.128], ["Si", 0.375, 0.875, 0.128], ["Si", 0.625, 0.125, 0.128], ["Si", 0.875, 0.375, 0.128], ["Si", 0.625, 0.625, 0.128], ["Si", 0.875, 0.875, 0.128], ["Si", 0.0029, 0.9973, 0.0839], ["Si", 0.2554, 0.2437, 0.0851], ["Si", 0.0088, 0.497, 0.0854], ["Si", 0.2483, 0.7487, 0.0848], ["Si", 0.5051, 0.9972, 0.0853], ["Si", 0.7527, 0.245, 0.0842], ["Si", 0.5044, 0.4991, 0.0847], ["Si", 0.7552, 0.7439, 0.0858], ["Si", 0.1333, 0.3687, 0.0423], ["Si", 0.3831, 0.1207, 0.0417], ["Si", 0.1307, 0.8746, 0.0399], ["Si", 0.3756, 0.6243, 0.0431], ["Si", 0.6334, 0.3758, 0.0413], ["Si", 0.8704, 0.1119, 0.0401], ["Si", 0.6288, 0.8665, 0.0441], ["Si", 0.8944, 0.6318, 0.0433], ["Si", 0.9919, 0.2517, 0.0026], ["Si", 0.2811, 0.9753, 0.9985], ["Si", 0.9863, 0.7778, 0.9941], ["Si", 0.279, 0.478, 0.0006], ["Si", 0.4875, 0.268, 0.0003], ["Si", 0.7579, 0.967, 0.9962], ["Si", 0.4855, 0.7632, 0.0012], ["Si", 0.7968, 0.479, 0.0059], ["O", 0.299, 0.5503, 0.8647], ["O", 0.7532, 0.2912, 0.4761], ["O", 0.5369, 0.8695, 0.8375], ["O", 0.389, 0.8729, 0.9848], ["Y", 0.2793, 0.7466, 0.6275], ["Ga", 0.1493, 0.8439, 0.817], ["Ga", 0.5989, 0.6857, 0.7341], ["Y", 0.1325, 0.5371, 0.6965], ["O", 0.7254, 0.7763, 0.8985], ["O", 0.287, 0.9563, 0.6126], ["O", 0.4786, 0.8125, 0.7319], ["Y", 0.2002, 0.6939, 0.9084], ["Y", 0.5035, 0.75, 0.4932], ["O", 0.0529, 0.1293, 0.5454], ["O", 0.9624, 0.398, 0.7726], ["O", 0.1194, 0.5976, 0.4445], ["Y", 0.2883, 0.1948, 0.6741], ["Ga", 0.3815, 0.9431, 0.8444], ["O", 0.931, 0.4617, 0.4762], ["O", 0.0566, 0.9029, 0.7749], ["O", 0.2474, 0.5279, 0.9532], ["O", 0.8322, 0.2277, 0.6342], ["O", 0.0145, 0.379, 0.5748], ["O", 0.4636, 0.0574, 0.8822], ["O", 0.1839, 0.086, 0.721], ["Y", 0.1988, 0.1206, 0.7877], ["O", 0.0845, 0.4851, 0.8905], ["O", 0.2421, 0.3124, 0.8017], ["O", 0.204, 0.5695, 0.5362], ["O", 0.0358, 0.7405, 0.9479], ["Ga", 0.4447, 0.2127, 0.9055], ["O", 0.3706, 0.3861, 0.4449], ["O", 0.9836, 0.1405, 0.7842], ["O", 0.4561, 0.1956, 0.6297], ["O", 0.913, 0.0157, 0.7088], ["O", 0.6822, 0.0314, 0.6478], ["O", 0.3081, 0.0669, 0.5182], ["O", 0.1919, 0.2595, 0.4759], ["O", 0.3077, 0.3945, 0.5818], ["Y", 0.7348, 0.5385, 0.4999], ["O", 0.0956, 0.1768, 0.6427], ["O", 0.5468, 0.4478, 0.6211], ["Ga", 0.4594, 0.3222, 0.5929], ["O", 0.0279, 0.8457, 0.6486], ["O", 0.7481, 0.5593, 0.7592], ["O", 0.9787, 0.0149, 0.8775], ["O", 0.7811, 0.3178, 0.7168], ["Y", 0.4373, 0.6787, 0.8338], ["O", 0.6793, 0.9927, 0.9549], ["O", 0.4823, 0.7687, 0.627], ["O", 0.8727, 0.9551, 0.5999], ["O", 0.8048, 0.6847, 0.6411], ["O", 0.6153, 0.131, 0.4437], ["Y", 0.5845, 0.137, 0.5172], ["O", 0.6781, 0.3195, 0.8014], ["O", 0.7705, 0.4324, 0.8831], ["O", 0.7078, 0.7232, 0.4719], ["Ga", 0.7815, 0.0974, 0.6017], ["O", 0.3419, 0.5445, 0.6883], ["O", 0.0812, 0.7488, 0.8573], ["O", 0.2239, 0.0238, 0.9554], ["O", 0.6416, 0.0621, 0.7517], ["O", 0.4667, 0.6008, 0.7657], ["Y", 0.3864, 0.4748, 0.5149], ["O", 0.5061, 0.3111, 0.5374], ["Y", 0.9305, 0.3879, 0.9176], ["O", 0.5231, 0.0038, 0.5651], ["Y", 0.3493, 0.416, 0.754], ["Ga", 0.1586, 0.106, 0.4999], ["Ga", 0.926, 0.1402, 0.8402], ["O", 0.7997, 0.6086, 0.559], ["Ga", 0.2038, 0.7382, 0.5262], ["O", 0.7952, 0.5336, 0.9589], ["O", 0.8731, 0.8829, 0.4439], ["O", 0.9618, 0.6433, 0.7206], ["Ga", 0.8571, 0.6935, 0.7633], ["Y", 0.1326, 0.1165, 0.9061], ["O", 0.7428, 0.7935, 0.7306], ["Y", 0.6235, 0.6336, 0.6028], ["Y", 0.5892, 0.1254, 0.8203], ["O", 0.4789, 0.3288, 0.7067], ["O", 0.337, 0.6573, 0.4731], ["O", 0.8742, 0.8752, 0.9847], ["Y", 0.8176, 0.5279, 0.6884], ["O", 0.5468, 0.5273, 0.4644], ["O", 0.0264, 0.0682, 0.4657], ["O", 0.2972, 0.7907, 0.7949], ["Y", 0.991, 0.2339, 0.7175], ["Ga", 0.4875, 0.4747, 0.6747], ["O", 0.0073, 0.2665, 0.8653], ["O", 0.2831, 0.2701, 0.9054], ["Y", 0.4937, 0.9745, 0.6329], ["Ga", 0.9838, 0.2984, 0.6252], ["Y", 0.8381, 0.9712, 0.7716], ["O", 0.6141, 0.5833, 0.6868], ["O", 0.1945, 0.3382, 0.7123], ["Ga", 0.3602, 0.9581, 0.5556], ["O", 0.57, 0.5532, 0.8577], ["Ga", 0.159, 0.4723, 0.5807], ["Ga", 0.6382, 0.4027, 0.8498], ["O", 0.8575, 0.7912, 0.8093], ["O", 0.1078, 0.8073, 0.5683], ["Y", 0.5596, 0.8895, 0.9119], ["O", 0.2105, 0.56, 0.7642], ["O", 0.527, 0.2822, 0.8618], ["O", 0.7634, 0.1618, 0.5487], ["O", 0.5068, 0.95, 0.474], ["Y", 0.074, 0.9971, 0.5978], ["O", 0.8899, 0.3629, 0.9933], ["O", 0.4063, 0.0494, 0.7904], ["O", 0.1699, 0.8123, 0.4762], ["Y", 0.8257, 0.8821, 0.6651], ["Ga", 0.7942, 0.3926, 0.7696], ["Y", 0.9024, 0.8323, 0.8762], ["O", 0.5279, 0.2217, 0.9544], ["Ga", 0.4877, 0.9774, 0.7442], ["Y", 0.9564, 0.6946, 0.5948], ["O", 0.1274, 0.5902, 0.6231], ["Y", 0.1003, 0.9078, 0.7095], ["O", 0.2151, 0.9952, 0.8439], ["O", 0.3582, 0.7925, 0.5459], ["Y", 0.6308, 0.1905, 0.693], ["Y", 0.9274, 0.2617, 0.5169], ["Y", 0.1059, 0.4485, 0.8174], ["O", 0.4464, 0.0606, 0.6958], ["O", 0.2337, 0.7567, 0.6981], ["Ga", 0.2469, 0.4328, 0.9023], ["O", 0.9797, 0.4117, 0.6702], ["O", 0.5408, 0.7122, 0.9569], ["O", 0.7757, 0.0676, 0.8307], ["O", 0.5445, 0.6022, 0.5397], ["O", 0.0289, 0.2261, 0.9538], ["O", 0.3839, 0.3745, 0.992], ["Ga", 0.3299, 0.7027, 0.7434], ["O", 0.3578, 0.8052, 0.8866], ["Y", 0.6664, 0.601, 0.9154]]}, "structure_after_r2scan": {"lattice_angstrom": [[10.88, 0.0, 0.0], [0.0, 10.88, 0.0], [0.0, 0.0, 31.879]], "sites_fractional": [["Si", 0.9864, 0.9788, 0.4229], ["Si", 0.2666, 0.2872, 0.4291], ["Si", 0.0085, 0.5229, 0.4329], ["Si", 0.2367, 0.7148, 0.4374], ["Si", 0.5174, 0.025, 0.427], ["Si", 0.7319, 0.2324, 0.4268], ["Si", 0.4906, 0.4778, 0.42], ["Si", 0.769, 0.7898, 0.4259], ["Si", 0.1171, 0.3824, 0.387], ["Si", 0.3663, 0.1293, 0.388], ["Si", 0.1319, 0.861, 0.3866], ["Si", 0.3715, 0.6257, 0.3841], ["Si", 0.6292, 0.3673, 0.381], ["Si", 0.8749, 0.1238, 0.3843], ["Si", 0.6218, 0.884, 0.3829], ["Si", 0.8731, 0.6321, 0.3873], ["Si", 0.0004, 0.2513, 0.3425], ["Si", 0.2466, 0.997, 0.3434], ["Si", 0.0011, 0.7504, 0.3418], ["Si", 0.2474, 0.5001, 0.3414], ["Si", 0.4959, 0.2443, 0.3411], ["Si", 0.7503, 0.0035, 0.3401], ["Si", 0.4984, 0.7494, 0.3418], ["Si", 0.7531, 0.5032, 0.3422], ["Si", 0.125, 0.125, 0.2986], ["Si", 0.375, 0.375, 0.2986], ["Si", 0.125, 0.625, 0.2986], ["Si", 0.375, 0.875, 0.2986], ["Si", 0.625, 0.125, 0.2986], ["Si", 0.875, 0.375, 0.2986], ["Si", 0.625, 0.625, 0.2986], ["Si", 0.875, 0.875, 0.2986], ["Si", 0.0, 0.0, 0.256], ["Si", 0.25, 0.25, 0.256], ["Si", 0.0, 0.5, 0.256], ["Si", 0.25, 0.75, 0.256], ["Si", 0.5, 0.0, 0.256], ["Si", 0.75, 0.25, 0.256], ["Si", 0.5, 0.5, 0.256], ["Si", 0.75, 0.75, 0.256], ["Si", 0.125, 0.375, 0.2133], ["Si", 0.375, 0.125, 0.2133], ["Si", 0.125, 0.875, 0.2133], ["Si", 0.375, 0.625, 0.2133], ["Si", 0.625, 0.375, 0.2133], ["Si", 0.875, 0.125, 0.2133], ["Si", 0.625, 0.875, 0.2133], ["Si", 0.875, 0.625, 0.2133], ["Si", 0.0, 0.25, 0.1706], ["Si", 0.25, 0.0, 0.1706], ["Si", 0.0, 0.75, 0.1706], ["Si", 0.25, 0.5, 0.1706], ["Si", 0.5, 0.25, 0.1706], ["Si", 0.75, 0.0, 0.1706], ["Si", 0.5, 0.75, 0.1706], ["Si", 0.75, 0.5, 0.1706], ["Si", 0.125, 0.125, 0.128], ["Si", 0.375, 0.375, 0.128], ["Si", 0.125, 0.625, 0.128], ["Si", 0.375, 0.875, 0.128], ["Si", 0.625, 0.125, 0.128], ["Si", 0.875, 0.375, 0.128], ["Si", 0.625, 0.625, 0.128], ["Si", 0.875, 0.875, 0.128], ["Si", 0.0004, 0.9983, 0.084], ["Si", 0.2551, 0.2439, 0.0842], ["Si", 0.0064, 0.4998, 0.0853], ["Si", 0.2475, 0.7492, 0.0848], ["Si", 0.5014, 0.9991, 0.0839], ["Si", 0.751, 0.2463, 0.084], ["Si", 0.5045, 0.4985, 0.0849], ["Si", 0.7516, 0.7474, 0.085], ["Si", 0.1319, 0.373, 0.0425], ["Si", 0.3779, 0.1193, 0.0381], ["Si", 0.1251, 0.8732, 0.0401], ["Si", 0.3777, 0.6253, 0.0434], ["Si", 0.6303, 0.3756, 0.0406], ["Si", 0.8694, 0.1147, 0.0399], ["Si", 0.6238, 0.8694, 0.0418], ["Si", 0.8897, 0.6326, 0.0426], ["Si", 0.9902, 0.2574, 0.0037], ["Si", 0.2699, 0.9687, 0.9959], ["Si", 0.9822, 0.7778, 0.9932], ["Si", 0.2769, 0.4835, 0.0009], ["Si", 0.4833, 0.2728, 0.9986], ["Si", 0.7583, 0.9712, 0.9958], ["Si", 0.4799, 0.7637, 0.9988], ["Si", 0.7924, 0.48, 0.0053], ["O", 0.3017, 0.574, 0.8686], ["O", 0.7673, 0.2734, 0.4751], ["O", 0.5434, 0.892, 0.8326], ["O", 0.3631, 0.8517, 0.9817], ["Y", 0.3247, 0.7519, 0.6318], ["Ga", 0.1513, 0.867, 0.8179], ["Ga", 0.6101, 0.7088, 0.7316], ["Y", 0.1568, 0.5601, 0.6947], ["O", 0.7284, 0.7787, 0.8958], ["O", 0.3041, 0.9614, 0.6181], ["O", 0.489, 0.8376, 0.7281], ["Y", 0.2228, 0.7269, 0.9152], ["Y", 0.498, 0.7772, 0.4945], ["O", 0.0281, 0.1609, 0.5418], ["O", 0.9702, 0.4356, 0.7856], ["O", 0.1266, 0.6091, 0.4452], ["Y", 0.2997, 0.2157, 0.6734], ["Ga", 0.3863, 0.9625, 0.8416], ["O", 0.9305, 0.4789, 0.4754], ["O", 0.0613, 0.9092, 0.7725], ["O", 0.2445, 0.5414, 0.954], ["O", 0.8697, 0.245, 0.6421], ["O", 0.0295, 0.415, 0.5768], ["O", 0.4687, 0.071, 0.8811], ["O", 0.1788, 0.1151, 0.721], ["Y", 0.1981, 0.1544, 0.7881], ["O", 0.082, 0.4828, 0.8878], ["O", 0.2477, 0.3454, 0.8003], ["O", 0.2095, 0.5892, 0.5329], ["O", 0.0335, 0.7466, 0.9457], ["Ga", 0.4437, 0.2275, 0.9032], ["O", 0.3795, 0.3874, 0.4425], ["O", 0.9844, 0.1507, 0.7842], ["O", 0.4602, 0.218, 0.6282], ["O", 0.9193, 0.0259, 0.7081], ["O", 0.6935, 0.0659, 0.6499], ["O", 0.2462, 0.0607, 0.5381], ["O", 0.2129, 0.2574, 0.4757], ["O", 0.3276, 0.4214, 0.5783], ["Y", 0.7357, 0.5698, 0.4978], ["O", 0.1171, 0.1968, 0.6396], ["O", 0.5697, 0.4631, 0.6184], ["Ga", 0.4748, 0.3421, 0.5907], ["O", 0.0334, 0.8654, 0.6469], ["O", 0.7607, 0.5692, 0.7577], ["O", 0.9895, 0.0024, 0.8734], ["O", 0.8034, 0.3299, 0.72], ["Y", 0.4437, 0.6989, 0.8338], ["O", 0.6849, 0.0028, 0.9533], ["O", 0.5222, 0.7987, 0.6244], ["O", 0.8815, 0.9884, 0.6001], ["O", 0.8234, 0.6982, 0.6402], ["O", 0.6173, 0.136, 0.4414], ["Y", 0.6057, 0.16, 0.5163], ["O", 0.6823, 0.3297, 0.7989], ["O", 0.7687, 0.4398, 0.8818], ["O", 0.6989, 0.7462, 0.4698], ["Ga", 0.7975, 0.1316, 0.6066], ["O", 0.3645, 0.5822, 0.6732], ["O", 0.1056, 0.7552, 0.8577], ["O", 0.2079, 0.9992, 0.9508], ["O", 0.6504, 0.075, 0.7526], ["O", 0.4806, 0.6293, 0.7637], ["Y", 0.3981, 0.4907, 0.5112], ["O", 0.5151, 0.3244, 0.5349], ["Y", 0.9276, 0.3884, 0.9165], ["O", 0.5214, 0.0294, 0.5627], ["Y", 0.3719, 0.4361, 0.7557], ["Ga", 0.1422, 0.1203, 0.4996], ["Ga", 0.9276, 0.1352, 0.8404], ["O", 0.8134, 0.6224, 0.5581], ["Ga", 0.2035, 0.7579, 0.5249], ["O", 0.7869, 0.536, 0.9582], ["O", 0.8777, 0.8845, 0.4411], ["O", 0.9779, 0.657, 0.7209], ["Ga", 0.8707, 0.6995, 0.7639], ["Y", 0.1289, 0.1227, 0.9063], ["O", 0.7572, 0.8071, 0.7316], ["Y", 0.6468, 0.6494, 0.6007], ["Y", 0.5958, 0.1348, 0.8209], ["O", 0.5054, 0.3616, 0.7074], ["O", 0.3601, 0.659, 0.4697], ["O", 0.8733, 0.8782, 0.9828], ["Y", 0.8354, 0.5431, 0.6893], ["O", 0.5648, 0.5125, 0.4632], ["O", 0.0414, 0.0592, 0.4608], ["O", 0.3061, 0.8199, 0.7956], ["Y", 0.9826, 0.2203, 0.7097], ["Ga", 0.5067, 0.4967, 0.6716], ["O", 0.996, 0.2522, 0.8717], ["O", 0.2812, 0.2823, 0.9032], ["Y", 0.508, 0.0052, 0.6323], ["Ga", 0.0116, 0.3258, 0.6255], ["Y", 0.8462, 0.9719, 0.7727], ["O", 0.6318, 0.606, 0.6849], ["O", 0.2407, 0.3746, 0.7084], ["Ga", 0.3634, 0.9688, 0.5594], ["O", 0.5717, 0.5653, 0.8539], ["Ga", 0.1808, 0.4994, 0.58], ["Ga", 0.6398, 0.4137, 0.8469], ["O", 0.8728, 0.7916, 0.811], ["O", 0.0916, 0.8308, 0.5603], ["Y", 0.5718, 0.901, 0.9092], ["O", 0.2378, 0.5886, 0.7617], ["O", 0.5255, 0.2957, 0.8588], ["O", 0.7601, 0.2123, 0.5581], ["O", 0.491, 0.9733, 0.4745], ["Y", 0.0874, 0.0154, 0.5912], ["O", 0.8865, 0.3652, 0.9915], ["O", 0.4096, 0.0764, 0.7886], ["O", 0.2051, 0.8237, 0.4728], ["Y", 0.837, 0.8982, 0.6617], ["Ga", 0.811, 0.4068, 0.7731], ["Y", 0.9176, 0.8208, 0.8799], ["O", 0.5287, 0.2357, 0.9519], ["Ga", 0.4938, 0.9996, 0.7442], ["Y", 0.976, 0.7035, 0.5945], ["O", 0.1521, 0.6173, 0.6219], ["Y", 0.1119, 0.9247, 0.7074], ["O", 0.2199, 0.018, 0.8416], ["O", 0.3585, 0.8025, 0.5491], ["Y", 0.6411, 0.2115, 0.699], ["Y", 0.9163, 0.3059, 0.5227], ["Y", 0.127, 0.5016, 0.8181], ["O", 0.4563, 0.0883, 0.6964], ["O", 0.247, 0.7767, 0.6988], ["Ga", 0.243, 0.4472, 0.9033], ["O", 0.0042, 0.434, 0.6712], ["O", 0.5361, 0.7219, 0.9529], ["O", 0.7775, 0.0674, 0.8309], ["O", 0.5581, 0.6234, 0.5372], ["O", 0.0333, 0.229, 0.9556], ["O", 0.3812, 0.3816, 0.989], ["Ga", 0.3424, 0.7341, 0.7452], ["O", 0.3718, 0.8272, 0.884], ["Y", 0.6629, 0.6055, 0.9142]]}, "definitions": "The barrier for holes is the channel's valence edge less the insulator's, and that for electrons is the insulator's conduction edge less the channel's. By our own rule, the glass's valence edge passes over one filled level for every 20 anions, which in oxides usually puts it 0.2 to 0.7 eV under the highest, and with nitrogen can put it further. Its conduction edge passes over up to as many empty levels that are spread over fewer than ten atoms.", "run_times": ["r²SCAN and HSE06 on the channel's crystal in our DFT code (8 atoms): 26 s on 16 vCPUs (Intel Xeon).", "melt, quench and vibrations of the glass with PET-MAD, 6 runs (105 atoms): 2,072 to 2,583 s each on 4 vCPUs (AMD EPYC).", "r²SCAN relaxation of the glass in our DFT code, 6 runs (105 atoms): 153 to 570 s each on 16 vCPUs (AMD EPYC, Intel Xeon).", "levels of the glass in our DFT code, once with HSE06 and twice with dielectric-dependent PBE0, 6 runs (105 atoms): 259 to 563 s each on 16 vCPUs (AMD EPYC, Intel Xeon).", "melt and quench of the insulator on the channel with PET-MAD, 10 runs (224 atoms): 663 to 2,727 s each on 16 vCPUs (AMD EPYC, Intel Xeon).", "r²SCAN relaxation of the stack in our DFT code, 10 runs (224 atoms): 128 to 267 s each on 16 vCPUs (AMD EPYC, Intel Xeon)."]}